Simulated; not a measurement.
{"property": "capture of carriers at a defect's level", "host": "4H-SiC", "formula": "SiC", "space_group": "P6_3mc", "defect": "Mg on a site of Si next to Ti on a site of Si", "symbol": "Mg_Si–Ti_Si", "level": "(+1/0)", "lies_on": "the hexagonal site of Si and the quasi-cubic site of Si", "series": ["Capture at the levels of Mg_Si–Ti_Si in 4H-SiC", "Capture at the (+1/0) level of Mg_Si in 4H-SiC, alone and with a neighbouring defect", "Capture at the (+1/0) level of Ti_Si in 4H-SiC, alone and with a neighbouring defect"], "method": "Every value is calculated by DFT, and not measured, in our plane-wave PAW DFT code. Each is under its method's name: the screened hybrid HSE06; DD-r²SCAN, which is r²SCAN with a share of 1/ε∞ = 0.151 of unscreened exact exchange; the middle-range hybrid HISS; or plain r²SCAN, whose gap is too narrow. The cell has 160 sites, on r²SCAN's lattice, with a shifted 2×2×2 k-mesh and smooth cutoffs centred on 390 eV (HSE06, DD-r²SCAN, HISS and r²SCAN). Each charge's start came from a search of many sites, shapes and spins in r²SCAN and HSE06, on an earlier build. HSE06 relaxed those starts. To find two states that a downhill path joins, one charge's structure is then given the other charge and relaxed. Each method relaxed both states at those spins, and followed each along the line through the minima, with closed shells kept unpolarised. Lower electronic states were searched for at both minima's structures, and not at the other points. The points take a looser SCF tolerance than the default, which moved a test's energy by under 0.2 meV. Where the carrier leaves its orbital on the defect, the difference of the two curves is extended as a straight line. Levels have Kumagai and Oba's correction (Phys. Rev. B 89, 195205), and count from that method's own band edges. The ions beyond the cell are added, as a second vibration that a point charge displaces, to the relaxation energies, Huang–Rhys factors, light, barriers and cross-sections. Cross-sections follow Alkauskas, Yan and Van de Walle (Phys. Rev. B 90, 075202), on each method's anharmonic curves. All take HSE06's electron–phonon coupling with the bands within 26 meV of the edge, uncorrected for the cell's charge, and a point charge's Sommerfeld factor at HSE06's harmonic mean mass. That analysis is by our own code. There is no spin–orbit coupling, dispersion term, vibrational entropy or narrowing of the gap by vibrations.", "lab_check": {"result": "This kind missed most of the marks that were set before it was compared with measurements. Only its levels passed. The figures are HSE06's, mostly for Si, Ge and GaN, and no gate oxide or silicon nitride was checked.", "levels": "Passed in HSE06 and DD-r²SCAN, and missed in the other two. 55 of 57 were found, and missed by 0.13 eV on average (10% of the gap), and by up to 0.67. DD-r²SCAN's missed by 0.13, HISS's by 0.18 and r²SCAN's by 0.28. Differences within a host missed by 0.14 eV, which is 90% of their mean size, though those over 0.2 eV had the right sign in 93% of pairs. The only three in oxides (Ga₂O₃ and ZnO) were all about 0.4 eV too shallow (34 to 71% of their depth). HSE06's gaps of GaN and AlN are 8% too narrow, and the other hybrids' 5 to 16% too wide. Oxides' gaps may be further off.", "relaxation_energies": "Missed. 20 were too large by 0.17 eV on average (53% of the measured mean), as an offset and not a factor, and the other hybrids' were larger still. In GaN about 0.07 eV of that comes from how the measured ones are defined. Changes within a host were good to 28%, and those over 0.1 eV had the right sign in 96% of pairs. Ten phonon energies were 37% too low, largely as they leave out the ions beyond the cell.", "light": "Missed. All 16 energies were too low, by 0.45 eV on average (17%; DD-r²SCAN's missed by 12% and HISS's by 11%) and by up to 1.3 in ZnO, though changes over 0.2 eV within a host all had the right sign. Ten widths in GaN were within 11% on average, but their order was unreliable.", "cross_sections": "Missed badly. 30 of 44 got a value. The 16 that release under three times their relaxation energy were off by a median factor of 10, and by up to 10⁵. The other 14 were off by a median factor of about 6,000, and by up to 10¹⁰ or more, nearly all too low, as were all 7 at attractive centres.", "barriers": "Missed. The cross-sections' own had a value for only 11, which missed by 0.02 eV on average, or as much as their size. Of the 16 classical barriers on the curves, 8 were under 0.1 eV, and the rest were 0.12 to 2.3 eV. So a high barrier or a small cross-section here doesn't show that the real capture is slow."}, "known_error": "A random sample, of 69 levels of 25 defects, was repeated in HSE06 in a cell about twice as large, at one k-point. In gaps over 2 eV the levels moved by 0.3% of the gap on average, the relaxation energies by 1.5% of their mean and the barriers by 5% of theirs. In narrower gaps those were 1.3%, 7% and 27%, the last mostly in a few cases. Cross-sections typically moved under twofold, but at worst by over 10⁵ (in Ge). By the later, fuller set of those repeats, about one in nine distances between the minima, and one in seven Huang–Rhys factors, moved by 10% or more. Searching 26 crossings in all coordinates changed their barriers by about 20% of their mean, and lowered 5 by over 0.1 eV. In a small cell, VASP's HSE06 repeated 172 sums of the two relaxation energies to 0.3% of their mean in the wider gaps, and to 0.5% in the narrower. In one more it ended in another electronic state, and was 55% higher. A barrier that rests on an extended curve is rough. Searching 61 defects again, with three times the random moves, found a lower state at 7 of their 183 stable charges (4%).", "definitions": "Q is the mass-weighted distance along the straight line from the higher charge's minimum (x = 0) to the lower's (x = 1). A charge's relaxation energy is its energy at the other's structure above its own minimum. Its phonon energy is from the cell's curvature along Q about that minimum, and its Huang–Rhys factor counts the phonons in its relaxation. A barrier on the curves is the least classical energy at which the two states meet, with the carrier at its band's edge. Tunnelling or a crossing off the line can make a real activation energy far lower, and a repulsive centre's field adds to it. Marcus's is (released − λ)²/4λ, for the mean relaxation energy λ, where the two are within twofold. A capture is inverted if it releases more than the final charge's relaxation energy. Light's energies are vertical ones, between the level and that band's edge. They're given where they lie in the gap and both charges keep the carrier on the defect, and don't show that it glows. A width is at half height, for a Gaussian. It takes one vibration along the line for all those in the cell, and so is narrower than they would give wherever soft and stiff ones both take part. A cross-section is for direct capture by many phonons alone, into one final structure, and is the coefficient over √(3kT/m), with the density-of-states mass. It leaves out capture through excited or hydrogen-like states, other vibrations, Auger capture and light, so a real one can be far larger. The carrier is taken to be in its band, though many oxides trap holes by themselves. A host's atom between the sites, with an empty site beside it, has sometimes just swung aside by about 1 Å, with its bonds whole. A small v is a vacancy.", "notes_with_values_in_HSE06_unless_they_name_another_method": ["Some of these results are doubtful; see the notes after them."], "band_gap_eV": {"HSE06": 3.14, "DD-r²SCAN": 3.5, "HISS": 3.68, "r²SCAN": 2.61}, "level_above_valence_band_eV": {"HSE06": 0.18, "DD-r²SCAN": 0.32, "HISS": 0.39, "r²SCAN": -0.1}, "distance_between_the_minima_u½Å": {"HSE06": 0.77, "DD-r²SCAN": 0.81, "HISS": 0.89, "r²SCAN": 0.62}, "longest_move_of_an_atom_Å": {"HSE06": 0.08, "DD-r²SCAN": 0.09, "HISS": 0.1, "r²SCAN": 0.05}, "part_of_each_relaxation_energy_from_ions_beyond_the_cell_eV": 0.09, "states": [{"charge": 1, "net_spin_μB": 3, "structure_in_HSE06": "One Ti lies on a 4-fold site of Si, with 4 C at 1.98 to 2.01 Å. One Mg lies on a 4-fold site of Si, with 4 C at 2.11 to 2.13 Å. Those two atoms are 3.10 Å apart.", "relaxation_energy_eV": {"HSE06": 0.29, "DD-r²SCAN": 0.31, "HISS": 0.39, "r²SCAN": 0.19}, "phonon_energy_meV": {"HSE06": 53, "DD-r²SCAN": 54, "HISS": 57, "r²SCAN": 49}, "Huang_Rhys_factor": {"HSE06": 4.5, "DD-r²SCAN": 4.9, "HISS": 6.1, "r²SCAN": 2.8}}, {"charge": 0, "net_spin_μB": 2, "structure_in_HSE06": "One Ti lies on a 4-fold site of Si, with 4 C at 1.94 to 2.03 Å. One Mg lies on a 4-fold site of Si, with 4 C at 2.05 to 2.15 Å. Those two atoms are 3.05 Å apart.", "relaxation_energy_eV": {"HSE06": 0.28, "DD-r²SCAN": 0.3, "HISS": 0.38, "r²SCAN": 0.22}, "phonon_energy_meV": {"HSE06": 55, "DD-r²SCAN": 57, "HISS": 61, "r²SCAN": 54}, "Huang_Rhys_factor": {"HSE06": 4.1, "DD-r²SCAN": 4.4, "HISS": 5.5, "r²SCAN": 3.1}}], "electron_capture": {"reaction": "Mg_Si–Ti_Si(+1) + e⁻ → Mg_Si–Ti_Si(0)", "centre": "attractive", "energy_released_eV": {"HSE06": 2.96, "DD-r²SCAN": 3.19, "HISS": 3.29, "r²SCAN": 2.71}, "barrier_rests_on_an_extended_curve_in": "HSE06, DD-r²SCAN, HISS and r²SCAN", "barrier_on_the_curves_eV": {"HSE06": "over 2.5", "DD-r²SCAN": "over 2.5", "HISS": "over 2.5", "r²SCAN": "over 2.5"}, "Marcus's_barrier_eV": {"HSE06": "over 2.5", "DD-r²SCAN": "over 2.5", "HISS": "over 2.5", "r²SCAN": "over 2.5"}, "emitted_light_eV": {"HSE06": 2.69, "DD-r²SCAN": 2.89, "HISS": 2.91, "r²SCAN": 2.49}, "its_width_at_0_K_eV": {"HSE06": 0.31, "DD-r²SCAN": 0.3, "HISS": 0.3, "r²SCAN": 0.31}, "absorbed_light_that_frees_the_carrier_eV": {"DD-r²SCAN": 3.5}, "doubts_on_the_cross_section": "In HSE06 the capture releases over three times its relaxation energy, where one vibration gives far too little, and other routes usually take over. An attractive centre often captures much faster through its hydrogen-like states.", "direct_multiphonon_cross_section_at_300_K_cm²": {"HSE06": "under 1e-24", "DD-r²SCAN": "under 1e-24", "HISS": "under 1e-24", "r²SCAN": "under 1e-24"}, "in_HSE06": {"coupling_eV_per_u½Å": 0.0054, "coupling_taken_at": "Mg_Si–Ti_Si(0)", "Sommerfeld_factor_at_300_K": 9.5}}, "hole_capture": {"reaction": "Mg_Si–Ti_Si(0) + h⁺ → Mg_Si–Ti_Si(+1)", "centre": "neutral", "energy_released_eV": {"HSE06": 0.18, "DD-r²SCAN": 0.32, "HISS": 0.39, "r²SCAN": -0.1}, "barrier_on_the_curves_eV": {"HSE06": 0.01, "DD-r²SCAN": 0.0, "HISS": 0.0}, "Marcus's_barrier_eV": {"HSE06": 0.01, "DD-r²SCAN": 0.0, "HISS": 0.0, "r²SCAN": 0.11}, "absorbed_light_that_frees_the_carrier_eV": {"HSE06": 0.46, "DD-r²SCAN": 0.62, "HISS": 0.77, "r²SCAN": 0.12}, "direct_multiphonon_cross_section_at_300_K_cm²": {"HSE06": 2e-16, "DD-r²SCAN": 3.3e-16, "HISS": 3.6e-16}, "its_range_among_the_hybrids_in_decades": 0.3, "in_HSE06": {"coupling_eV_per_u½Å": 0.011, "coupling_taken_at": "Mg_Si–Ti_Si(+1)", "Sommerfeld_factor_at_300_K": 1.0, "coefficient_at_300_K_cm³_per_s": 1.8e-09, "cross_section_cm²": {"150 K": 3.1e-16, "450 K": 1.5e-16}, "its_activation_energy_near_300_K_eV": -0.02}}, "agreement_between_methods": {"the_level_lies": {"in the gap's lower half": "HSE06, DD-r²SCAN and HISS", "outside the gap": "r²SCAN"}, "the_lower_barrier_on_the_curves_is": {"the hole's": "HSE06, DD-r²SCAN, HISS and r²SCAN"}, "the_electron's_capture_is": {"inverted": "HSE06, DD-r²SCAN, HISS and r²SCAN"}, "the_hole's_capture_is": {"not inverted": "HSE06, HISS and r²SCAN", "inverted": "DD-r²SCAN"}, "range_of_λ_among_the_hybrids_as_percent_of_its_mean": 32}, "atoms_in_HSE06": {"orbital_that_takes_the_carrier": "By Löwdin's projections at x = 0.5 and one k-point, which can make like atoms differ, it has 32% on C1 (mostly p) and 23% on C7 (mostly p), and 8% on the half of the atoms that is furthest from the defect.", "bonds_and_near_distances_that_change_most_Å_from_+1_to_0": ["C7–Mg1 2.130 → 2.074", "C1–Mg1 2.106 → 2.053", "Si1–C7 1.884 → 1.840", "C1–Ti1 1.977 → 1.936", "C1–Si4 1.842 → 1.814", "C5–Mg1 2.119 → 2.146"], "columns": "atom | place at x = 0, in Å from the defect's middle | move to x = 1, in Å | moments at x = 0 and 1, in μB | Bader charges likewise", "nearest_atoms": ["Ti1 | -0.78 -0.45 1.26 | 0.03 0.02 0.00 | 0.05 0.03 | 1.88 1.88", "Mg1 | 0.78 0.45 -1.26 | 0.01 0.01 0.05 | 0.18 0.12 | 1.60 1.61", "C1 | 0.89 0.51 0.84 | 0.00 0.00 0.00 | 0.33 0.06 | -2.30 -2.52", "C2 | -0.76 -2.35 0.65 | 0.00 0.01 -0.01 | 0.01 0.00 | -2.64 -2.65", "C3 | -2.41 0.51 0.65 | 0.01 0.00 -0.01 | 0.01 0.00 | -2.64 -2.65", "C4 | -0.76 -0.44 3.28 | 0.00 0.00 0.01 | 0.01 0.00 | -2.62 -2.65", "C5 | 2.53 -0.55 -1.92 | 0.01 -0.01 -0.01 | 0.41 0.43 | -2.50 -2.47", "C6 | 0.79 2.46 -1.92 | 0.00 0.01 -0.01 | 0.41 0.43 | -2.50 -2.47", "C7 | -0.98 -0.57 -1.90 | 0.07 0.04 0.00 | 0.42 0.14 | -2.48 -2.77", "Si1 | -0.77 -0.44 -3.77 | -0.02 -0.01 0.04 | 0.04 0.01 | 2.86 2.87", "Si2 | -0.78 -2.29 -1.21 | 0.00 0.05 -0.02 | 0.04 0.01 | 2.87 2.87", "Si3 | -2.38 0.47 -1.21 | 0.04 -0.02 -0.02 | 0.04 0.01 | 2.87 2.87", "Si4 | 2.38 -0.45 1.33 | -0.03 0.01 0.01 | 0.03 0.01 | 2.87 2.88"]}, "curves_in_HSE06": {"columns": "x | Q in u½Å | the cell's energy in eV above its own minimum, of Mg_Si–Ti_Si(+1) | of Mg_Si–Ti_Si(0). Brackets mark a point that the curve leaves out, as one charge's electrons are changing their state there or before it, and a dash one that wasn't obtained.", "points": ["-3.62 | -2.80 | 2.594 | –", "-2.64 | -2.05 | 1.397 | –", "-1.73 | -1.34 | 0.598 | (1.035)", "-0.83 | -0.65 | 0.140 | 0.541", "0.00 | 0.00 | 0.000 | 0.186", "0.25 | 0.19 | 0.013 | 0.112", "0.50 | 0.39 | 0.050 | 0.052", "0.75 | 0.58 | 0.113 | 0.014", "1.00 | 0.77 | 0.200 | 0.000", "1.82 | 1.41 | (0.613) | 0.153", "2.61 | 2.02 | – | 0.611", "3.41 | 2.64 | – | 1.407", "4.24 | 3.29 | – | 2.606"]}, "host_crystal": {"primitive_cell_Å": ["3.0779 0.0000 0.0000", "-1.5390 2.6655 0.0000", "0.0000 0.0000 10.0772"], "supercell_matrix": [[0, 4, 0], [2, -1, -1], [-5, -2, 0]], "nearest_image_Å": 12.3, "means_over_directions_in_r²SCAN": {"optical_permittivity": 6.64, "static_permittivity": 10.0, "mean_longitudinal_optical_phonon_meV": 121}, "masses_of_one_band_and_valley_in_HSE06": {"electron": {"density_of_states": 0.35, "harmonic_mean": 0.34}, "hole": {"density_of_states": 1.6, "harmonic_mean": 0.68}}}, "notes_on_the_results": {"notes_with_values_in_HSE06_unless_they_name_another_method": ["In the search for starts Mg_Si–Ti_Si(+1) had another spin within 0.1 eV, so its spin is undecided.", "In the search for starts Mg_Si–Ti_Si(0) had another spin within 0.1 eV, so its spin is undecided.", "In the search for starts this pair at +1 lay above its separated parts at every Fermi level, so there it isn't bound, and would last only while they can't move.", "In HISS the carrier moves to other atoms on the way to the conduction band, and the curves follow it. Its first orbital might give a lower barrier.", "In r²SCAN the level lies outside the gap, so one of the two charges would give up its carrier to a band."]}, "run_times": ["HSE06 relaxation and search for lower electronic states in our DFT code, 3 runs (160 atoms): 25 to 52 s each on one H100.", "HSE06 in our DFT code: both charges' relaxations, the points of both curves, and the searches for lower electronic states (160 atoms): 211 s on one H100.", "HSE06 relaxation of the perfect supercell, and band edges in the primitive cell, in our DFT code (160 atoms): 12 s on one H200.", "HSE06 electron–phonon couplings with the band edges in our DFT code (160 atoms): 135 s on one H100.", "DD-r²SCAN in our DFT code: both charges' relaxations, the points of both curves, and the searches for lower electronic states (160 atoms): 281 s on one H100.", "DD-r²SCAN relaxation of the perfect supercell, and band edges in the primitive cell, in our DFT code (160 atoms): 15 s on one H100.", "HISS in our DFT code: both charges' relaxations, the points of both curves, and the searches for lower electronic states (160 atoms): 393 s on one H100.", "HISS relaxation of the perfect supercell, and band edges in the primitive cell, in our DFT code (160 atoms): 33 s on one H200.", "r²SCAN in our DFT code: both charges' relaxations, the points of both curves, and the searches for lower electronic states (160 atoms): 1,130 s on 32 vCPUs (AMD EPYC 9755).", "r²SCAN relaxation of the perfect supercell, and band edges in the primitive cell, in our DFT code (160 atoms): 17 s on 32 vCPUs (AMD EPYC)."]}